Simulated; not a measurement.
{"formula": "BaLaCrO4", "space_group": "I4mm", "property": "orbital make-up of the electronic states", "method": {"name": "r²SCAN+U (U = 1 eV on Cr), with Löwdin's projections of the states", "program": "our DFT code", "known_error": "In our tests on eleven compounds of Cr to Ni, VASP's U, which acts on other orbitals than our DFT code's, gave the d states 1 to 9 points more of the valence edge, in one made the lowest empty state another band's, and moved the d states' centre up by up to 0.4 eV and the anion's p down by up to 0.6 in the five where those were compared, while another choice of orbitals often changes a share by 10 to 60% of itself."}, "notes": ["Our DFT code projects the states on free atoms' orbitals, made orthogonal by Löwdin's method, and our own script averages over energy, so counts and shares are approximate.", "A shell's centre is the mean energy of the middle 80% of its filled states, over all its element's atoms, and its marks are the means around their 10% and 90% points. Its count includes its share of the bonds, so a formally empty shell has one too.", "What a shell has below the lowest energy that is counted, as in the 2s bands of N, O and F, is left out, so its count can be short.", "Energies are from the valence-band top, and states are counted down to −12 eV, or −17 for Ba 5p. A shell may have gaps between its marks, so its centre is a mean and needn't be a level. Weight in a distant band can pull a mark far out, and the centre too.", "The U lowers the filled states of the shell that it acts on and raises the empty ones, so these figures depend on its size.", "The shares of the highest filled and the lowest empty state are means over any states that are degenerate with them. Those within 0.3 eV can differ, since a flatter band nearby can outweigh that state.", "The rest of the states lies in shells that aren't named, such as most elements' outer s, or in no orbital, as between the atoms. Most metals' empty p shells aren't projected on, so their neighbours' counts and shares take in part of that weight.", "The empty d shell of Ba is projected on for the shares, and not for the counts.", "The d shells of Ba and La are wide enough to take in part of the neighbours' states, so their weight in the filled states can be too high.", "The f shell of La is empty in the free atom, so its count is mixed in from other states, and its weight in the filled states depends much on the projection.", "r²SCAN puts the empty f levels of La too low, so their share of the lowest empty states can be too high.", "These states are calculated without spin–orbit coupling, which would split Ba 5p.", "The remaining notes are on the crystal's structure and ground state.", "In our tests on oxides, the gap in r²SCAN with a U missed measured ones by 0.5 eV on average, and was about as often too wide as too narrow.", "r²SCAN+U can choose the wrong magnetic order, or give one to a crystal that really has none."], "structure": {"cell": {"a": 3.934, "c": 12.773}, "sites": [["Ba", "2a", 0, 0, 0], ["La", "2a", 0, 0, 0.2829], ["Cr", "2a", 0, 0, 0.645], ["O", "2a", 0, 0, 0.4738], ["O", "2a", 0, 0, 0.8008], ["O", "4b", 0, 0.5, 0.1547]], "relaxed_in": "r²SCAN+U (U = 1 eV on Cr)", "starting_structure": "a calculated one from the Alexandria database"}, "values": {"filled_shells": {"Ba 5p": {"electrons_per_atom": 5.8, "centre_eV": -10.93, "lower_mark_eV": -11.2, "upper_mark_eV": -9.0}, "La 5d": {"electrons_per_atom": 1.2, "centre_eV": -2.97, "lower_mark_eV": -5.1, "upper_mark_eV": -1.2}, "La 4f": {"electrons_per_atom": 0.2, "centre_eV": -2.2, "lower_mark_eV": -4.3, "upper_mark_eV": -0.8}, "Cr 3d": {"electrons_per_atom": 4.1, "centre_eV": -2.18, "lower_mark_eV": -4.5, "upper_mark_eV": -0.2}, "O 2p": {"electrons_per_atom": 5.0, "centre_eV": -2.58, "lower_mark_eV": -4.6, "upper_mark_eV": -1.0}}, "shares_within_0.3_eV_of_the_valence_band_top_percent": {"Cr 3d": 56, "O 2p": 37, "La 5d": 2, "Ba 5d": 1, "La 4f": 1, "the rest": 3}, "shares_within_0.3_eV_of_the_conduction_band_bottom_percent": {"La 5d": 44, "Ba 5d": 27, "La 4f": 21, "O 2p": 3, "Cr 3d": 1, "the rest": 4}, "shares_of_the_highest_filled_state_percent": {"Cr 3d": 59, "O 2p": 34, "La 5d": 3, "La 4f": 1, "Ba 5d": 1, "the rest": 1}, "shares_of_the_lowest_empty_state_percent": {"La 5d": 47, "Ba 5d": 32, "La 4f": 16, "O 2p": 1, "the rest": 4}}, "ground_state": {"method": "r²SCAN+U", "program": "our DFT code", "energy_above_hull_meV_per_atom": 6, "magnetic_order": "antiferromagnetic"}, "notes_on_the_results": {"notes": ["The highest energy at which Ba 5p holds most of the states is −10.63 eV, and the next band begins 4.80 eV above that."]}, "run_times": {"this_property": ["Our DFT code, r²SCAN+U single point with density of states, 2 runs (14 atoms, 5×5×5 k-mesh, 1,210-point k-mesh for the density of states, spin-polarised): 89 to 92 s each on 16 vCPUs (AMD EPYC).", "Of these, the runs added for the analysis of the shells (methods run: r²SCAN+U) used 25 vCPU-minutes.", "Of these, the runs added for the analysis of the band edges (methods run: r²SCAN+U) used 24 vCPU-minutes.", "A calculation may also rest on runs that weren't added for it."]}}